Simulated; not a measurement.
{"formula": "SrMnF6", "space_group": "R-3m", "property": "infrared spectrum", "method": {"name": "r²SCAN+U (U = 1.7 eV on Mn), from the harmonic vibrations at Γ and the Born charges, with those charges from Berry phases, and with the electronic permittivity in HSE06", "program": "dft", "known_error": "In our tests of r²SCAN on 200 measured infrared and Raman lines of 41 crystals, half of the frequencies were within 1.6% and nine in ten within 7%, soft ones worst, but no intensity was compared with a measurement; none of those tests was on a magnet."}, "notes": ["In our tests HSE06's electronic permittivity was 5% below the measured one in MnO, and 7 to 25% below PBEsol+U's in four oxides.", "By symmetry, the optical modes are 2A1g + 3Eg, seen in Raman spectra alone; 3A2u + 4Eu, seen in infrared spectra alone; and A1u + A2g, seen in neither.", "Only a few kinds of bond are examined in naming a mode's motion, so it may also stretch others.", "The lines are at their harmonic, transverse frequencies, and a negative one is imaginary. Stability away from Γ wasn't calculated. Intensities are areas, averaged over directions and for a mole of the formula as it's written. A relative one has the largest as 100, and is null where symmetry forbids the line. Brackets give the direction of the field that is absorbed. Only the main shares of the kinetic energy are given.", "The remaining notes are on the crystal's structure and ground state.", "In our tests on five chlorides and bromides, the gap in r²SCAN with a U was up to 1.5 eV too narrow. We have tested no fluoride, whose gap may be several eV too narrow.", "r²SCAN+U can choose the wrong magnetic order, or give one to a crystal that really has none."], "caution": "Some of these results are doubtful; see the notes after them.", "structure": {"cell": {"a": 7.116, "c": 6.776}, "sites": [["Sr", "3a", 0, 0, 0], ["Mn", "3b", 0, 0, 0.5], ["F", "18h", 0.1168, 0.8832, 0.6614]], "relaxed_in": "r²SCAN+U (U = 1.7 eV on Mn)", "starting_structure": "a calculated one from the Materials Cloud three-dimensional crystals database, as copied in the data set Massive Atomic Diversity"}, "values": {"infrared_active_lines": 7, "strongest_line_cm-1": null, "as_calculated_for_the_unstable_structure": {"strongest_line_cm-1": 604, "its_intensity_km_per_mol": 1179, "total_intensity_km_per_mol": 2353, "highest_polar_longitudinal_frequency_cm-1": 711, "lines": [{"frequency_cm-1": -45, "symmetry": "A2g", "relative_intensity": null, "raman_active": false, "kinetic_energy": "F 100%", "motion": "turns MnF₆ groups"}, {"frequency_cm-1": 100, "symmetry": "Eu (⊥ c)", "relative_intensity": 23, "raman_active": false, "kinetic_energy": "Sr 66%, F 25%"}, {"frequency_cm-1": 138, "symmetry": "A2u (∥ c)", "relative_intensity": 17, "raman_active": false, "kinetic_energy": "Sr 65%, F 29%"}, {"frequency_cm-1": 143, "symmetry": "Eg", "relative_intensity": null, "raman_active": true, "kinetic_energy": "F 100%", "motion": "turns MnF₆ groups"}, {"frequency_cm-1": 245, "symmetry": "Eu (⊥ c)", "relative_intensity": 0, "raman_active": false, "kinetic_energy": "F 99%", "motion": "bends MnF₆ groups"}, {"frequency_cm-1": 269, "symmetry": "A1u", "relative_intensity": null, "raman_active": false, "kinetic_energy": "F 100%", "motion": "bends MnF₆ groups"}, {"frequency_cm-1": 307, "symmetry": "A1g", "relative_intensity": null, "raman_active": true, "kinetic_energy": "F 100%", "motion": "bends MnF₆ groups"}, {"frequency_cm-1": 312, "symmetry": "Eu (⊥ c)", "relative_intensity": 3, "raman_active": false, "kinetic_energy": "F 76%, Mn 24%", "motion": "bends MnF₆ groups"}, {"frequency_cm-1": 317, "symmetry": "Eg", "relative_intensity": null, "raman_active": true, "kinetic_energy": "F 100%", "motion": "bends MnF₆ groups"}, {"frequency_cm-1": 359, "symmetry": "A2u (∥ c)", "relative_intensity": 1, "raman_active": false, "kinetic_energy": "F 77%, Mn 23%", "motion": "bends MnF₆ groups"}, {"frequency_cm-1": 532, "symmetry": "Eg", "relative_intensity": null, "raman_active": true, "kinetic_energy": "F 100%", "motion": "stretches Mn–F antisymmetrically"}, {"frequency_cm-1": 604, "symmetry": "Eu (⊥ c)", "relative_intensity": 100, "raman_active": false, "kinetic_energy": "F 56%, Mn 44%", "motion": "stretches Mn–F antisymmetrically"}, {"frequency_cm-1": 607, "symmetry": "A2u (∥ c)", "relative_intensity": 56, "raman_active": false, "kinetic_energy": "Mn 50%, F 49%", "motion": "stretches Mn–F antisymmetrically"}, {"frequency_cm-1": 627, "symmetry": "A1g", "relative_intensity": null, "raman_active": true, "kinetic_energy": "F 100%", "motion": "stretches Mn–F symmetrically"}]}}, "ground_state": {"method": "r²SCAN+U", "program": "dft", "energy_above_hull_meV_per_atom": 0, "magnetic_order": "ferromagnetic", "kind_of_order_is_decided_in_this_method": false}, "notes_on_the_results": {"notes": ["No line or strength counts as a value, since the structure is unstable.", "The Born charges, as means over directions and each element's atoms, are 2.73 for Sr, 3.63 for Mn and −1.06 for F. A line's dipole needn't follow from the mean Born charges, since their principal values run from −1.94 to −0.53 for F.", "An imaginary frequency means that in r²SCAN+U the crystal would distort along that vibration. Moving the atoms along the vibration at 45i cm⁻¹ would lower the space group to R-3.", "The remaining notes are on the crystal's structure and ground state.", "The magnetic order is undecided, since the lowest states are too close to rank with confidence.", "The gap depends on the order: in r²SCAN+U and on the same k-points, another state, with opposed spins and no net moment, has a gap that is 0.13 eV wider."]}, "run_times": {"this_property": ["r²SCAN+U finite-difference Γ-point phonons with their ground state (8 atoms, 100 k-points, spin-polarised): 57 s on 16 vCPUs (AMD EPYC).", "r²SCAN+U single point with Berry-phase polarisation, 7 runs (8 atoms, 5×5×5 k-mesh, spin-polarised): 19 to 64 s each on 4 vCPUs (AMD EPYC), summing to 5.2 min.", "HSE06 single point (8 atoms, 3×3×3 k-mesh, spin-polarised): 7 s on 16 vCPUs (AMD EPYC).", "HSE06 DFPT permittivity and Born charges with their ground state (8 atoms, 3×3×3 k-mesh, 4×4×4 k-mesh for the field's response in a reduced basis, 8×8×8 k-mesh for the sum of the electric susceptibility, 3×3×3 k-mesh for the exact exchange in that response, spin-polarised): 14 min on 16 vCPUs (AMD EPYC).", "Together these used 4.3 vCPU-hours."]}}